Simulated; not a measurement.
{"formula": "C12H22IPSi", "space_group": "P2_1", "property": "relaxed structure and formation energy", "method": {"name": "r²SCAN+rVV10", "program": "dft", "known_error": "On molecular and organic crystals with hydrogen in our tests, none with a Hubbard U, it put 14 formation energies 0.1 eV per atom below their measured enthalpies, and made volumes 5% too small, on average. Its competing phases and elements may have used any of our builds. Put on one zero, their energies agreed within 0.13 meV per atom in nine of ten, but about one magnetic run in fifty ended in another state."}, "notes": ["The values with spin–orbit coupling rest on a further run, with no atom moved. All the others leave it out.", "The hull is built from a list of measured and predicted phases of these elements, in the same method. Most of those were relaxed by a learned potential and then loosely by DFT, which in a few left the potential's cell as it was.", "The formation energy leaves out zero-point energy, which matters with so much hydrogen.", "The cohesive energy is relative to free atoms, and not to free molecules.", "An organic compound can lie far above the hull and still keep, since its bonds change only over high barriers.", "The groups are judged by their atoms' distances, and leave out bonds to metals.", "A label such as C1 counts that element's sites, in the structure's order.", "Our list of phases has no other structure of this formula, so none was compared.", "In a crystal of molecules, the gap in r²SCAN+rVV10 was typically 35 to 45% narrower than by G₀W₀ in our tests.", "With spin–orbit coupling a gap in r²SCAN+rVV10 is usually too narrow, so it needn't be nearer the real one than the gap without."], "values": {"formation_energy_eV_per_atom": -0.159, "energy_above_hull_meV_per_atom": 72, "cohesive_energy_eV_per_atom": 4.31, "band_gap_eV": 3.14, "gap_is_direct": false, "least_direct_gap_eV": 3.16, "density_g_per_cm3": 1.55, "volume_Å3_per_atom": 10.22, "magnetic_order": "none", "formation_energy_with_spin_orbit_eV_per_atom": -0.158, "band_gap_with_spin_orbit_eV": 2.89, "least_direct_gap_with_spin_orbit_eV": 2.91, "covalent_groups_of_non_metals_per_formula_unit": {"C12H22PSi": 1}, "dimensions_of_bonding": 0, "is_polar": true, "nearest_neighbours_Å": {"C–H": 1.08, "C–C": 1.38, "C–P": 1.78, "Si–C": 1.87, "H–I": 2.9}, "neighbours": {"Si": "4 C (1 at 1.87, 2 at 1.88 and 1 at 1.91 Å) [SiC₄ tetrahedron, angles 104 to 114°]", "C1": "2 C at 1.40 and 1.42 Å (121° apart) and 1 P at 1.80 Å", "C2, C9, C10 and C11": "1 H at 1.08 to 1.09 Å and 2 C at 1.38 to 1.40 Å (C–C–C 119 to 123°)", "C3": "2 C at 1.40 and 1.42 Å (116° apart) and 1 Si at 1.91 Å", "C4, C6 and C12": "3 H at 1.08 to 1.10 Å and 1 P at 1.78 to 1.79 Å", "C5, C7 and C8": "3 H at 1.09 to 1.10 Å and 1 Si at 1.87 to 1.88 Å", "P": "4 C (1 at 1.78, 2 at 1.79 and 1 at 1.80 Å)", "H1, H2, H3, H4, H5, H6, H7, H8, H9, H10, H11, H12, H13, H14, H15, H16, H17, H18, H19, H20, H21 and H22": "1 C at 1.08 to 1.10 Å", "I": "7 H at 2.90 to 3.06 Å"}, "lowest_mixture_of_other_formulas": [{"formula": "C4H12PI", "space_group": "P6_3mc", "share_of_atoms": 0.486, "formation_energy_eV_per_atom": -0.26, "structure_is_by_analogy": true}, {"formula": "CH4", "space_group": "I-43m", "share_of_atoms": 0.338, "formation_energy_eV_per_atom": -0.258, "structure_is_from": "the Materials Project"}, {"formula": "C", "share_of_atoms": 0.122}, {"formula": "SiC", "space_group": "P6_3mc", "share_of_atoms": 0.054, "formation_energy_eV_per_atom": -0.324, "structure_is_from": "the Materials Project"}], "energy_above_that_mixture_meV_per_atom": 72}, "structure": {"cell": {"a": 7.056, "b": 12.43, "c": 9.113, "beta": 108.92}, "sites": [["Si", "2a", 0.0973, 0.0001, 0.147], ["C", "2a", 0.0474, 0.0758, 0.8196], ["C", "2a", 0.1081, 0.1425, 0.7194], ["C", "2a", 0.1434, 0.0799, 0.9825], ["C", "2a", 0.1496, 0.3601, 0.2022], ["C", "2a", 0.1735, 0.4914, 0.8657], ["C", "2a", 0.2063, 0.4805, 0.4764], ["C", "2a", 0.2247, 0.8662, 0.1624], ["C", "2a", 0.2179, 0.0709, 0.3356], ["C", "2a", 0.2643, 0.2148, 0.7767], ["C", "2a", 0.3044, 0.152, 0.0341], ["C", "2a", 0.3641, 0.2188, 0.9348], ["C", "2a", 0.386, 0.5619, 0.2583], ["P", "2a", 0.1692, 0.4946, 0.2738], ["H", "2a", 0.0212, 0.3226, 0.2244], ["H", "2a", 0.0315, 0.1405, 0.5956], ["H", "2a", 0.0773, 0.4388, 0.4912], ["H", "2a", 0.1333, 0.3555, 0.0799], ["H", "2a", 0.1393, 0.1453, 0.3438], ["H", "2a", 0.1759, 0.8163, 0.0585], ["H", "2a", 0.2056, 0.8213, 0.2599], ["H", "2a", 0.1774, 0.4448, 0.765], ["H", "2a", 0.2071, 0.0165, 0.4272], ["H", "2a", 0.231, 0.5584, 0.5352], ["H", "2a", 0.229, 0.5721, 0.8533], ["H", "2a", 0.2786, 0.4534, 0.9672], ["H", "2a", 0.2888, 0.3194, 0.2681], ["H", "2a", 0.3078, 0.2661, 0.6967], ["H", "2a", 0.3408, 0.431, 0.5229], ["H", "2a", 0.3763, 0.0898, 0.3601], ["H", "2a", 0.3638, 0.5861, 0.1392], ["H", "2a", 0.3853, 0.8813, 0.1887], ["H", "2a", 0.3874, 0.1584, 0.1567], ["H", "2a", 0.4092, 0.6336, 0.3314], ["H", "2a", 0.4888, 0.2733, 0.9839], ["H", "2a", 0.5158, 0.5085, 0.2989], ["I", "2a", 0.2798, 0.7907, 0.62]], "relaxed_in": "r²SCAN+rVV10", "before_relaxation": {"source": "a measured one from the Crystallography Open Database", "space_group": "P2_1", "cell": {"a": 7.138, "b": 12.642, "c": 9.257, "beta": 109.03}, "sites": [["Si", "2a", 0.0992, 0, 0.1443], ["C", "2a", 0.0488, 0.076, 0.8221], ["C", "2a", 0.109, 0.1429, 0.7247], ["C", "2a", 0.1444, 0.0791, 0.9824], ["C", "2a", 0.1464, 0.3633, 0.2041], ["C", "2a", 0.1707, 0.4923, 0.8701], ["C", "2a", 0.1986, 0.4824, 0.473], ["C", "2a", 0.2191, 0.8669, 0.156], ["C", "2a", 0.221, 0.0697, 0.3296], ["C", "2a", 0.2653, 0.2128, 0.7826], ["C", "2a", 0.3046, 0.1502, 0.0342], ["C", "2a", 0.3633, 0.216, 0.9373], ["C", "2a", 0.3826, 0.56, 0.261], ["P", "2a", 0.1654, 0.4955, 0.2741], ["H", "2a", 0.0297, 0.3292, 0.2173], ["H", "2a", 0.0419, 0.1403, 0.6176], ["H", "2a", 0.0809, 0.4493, 0.4858], ["H", "2a", 0.1335, 0.3642, 0.0954], ["H", "2a", 0.1539, 0.1372, 0.3302], ["H", "2a", 0.1748, 0.8335, 0.055], ["H", "2a", 0.1817, 0.8224, 0.2289], ["H", "2a", 0.1833, 0.4523, 0.783], ["H", "2a", 0.2124, 0.0256, 0.4143], ["H", "2a", 0.218, 0.5525, 0.5208], ["H", "2a", 0.2228, 0.5639, 0.8692], ["H", "2a", 0.2459, 0.4568, 0.9654], ["H", "2a", 0.2657, 0.3237, 0.2612], ["H", "2a", 0.3043, 0.2583, 0.7157], ["H", "2a", 0.315, 0.4383, 0.5216], ["H", "2a", 0.3606, 0.0828, 0.3415], ["H", "2a", 0.362, 0.5794, 0.1544], ["H", "2a", 0.3634, 0.8753, 0.1903], ["H", "2a", 0.3756, 0.1531, 0.1406], ["H", "2a", 0.4085, 0.6239, 0.3244], ["H", "2a", 0.4712, 0.2633, 0.9777], ["H", "2a", 0.4962, 0.512, 0.2969], ["I", "2a", 0.2835, 0.7898, 0.6184]]}}, "measured": ["Measured at 173 K: a = 7.138 Å, b = 12.642 Å, c = 9.257 Å and β = 109.03° (Kawachi et al., Organometallics, 2006; COD 4075002). The relaxed volume is 4.3% smaller. In the measured cell, the relaxed fractional coordinates put every atom but H within 0.07 Å of its measured place, and every H within 0.29 Å. A measured place of H is often rough, above all where it was found with X-rays, which hardly see H and put it too near the atom that it is bonded to."], "notes_on_the_results": {"notes": ["DFT reaches this structure both by itself and after a learned potential has taken the relaxation's first steps. No distortion of lower symmetry was looked for, except any that an order of spins or orbitals brings, so the crystal may be unstable against one.", "The strongest bonds, judged by their lengths, form separate SiC₁₂PH₂₂ groups and single I atoms, and the shortest contact between those is H–H at 2.36 Å. That joins two of one kind of part, and not parts of different kinds. Between atoms other than H it is C–C at 3.21 Å.", "The formation energy is relative to diamond Si, graphite, black P (measured enthalpies usually start from red P or else from white P, which lies higher), H₂ molecules and solid I₂.", "No moments survive from a start with parallel spins.", "The band gap is indirect, from the zone-boundary point k = (0.5, 0, 0) to the zone-boundary point k = (0, 0, 0.5). The least direct gap lies at the zone-boundary point k = (0, 0, 0.5). Here k is in the reciprocal axes of the conventional cell."]}, "run_times": {"relaxation_and_ground_state": ["The learned potential PET-MAD, first guess at the structure, which DFT may not use (74 atoms): 69 s on 4 vCPUs (AMD EPYC).", "r²SCAN+rVV10 single point, 3 runs (74 atoms, 12 k-points): from 9 s to 30 s (spin-polarised) on 16 vCPUs, summing to 51 s.", "r²SCAN+rVV10 relaxation, 3 runs (74 atoms): from 17 s (8 k-points, 9 steps) to 73 s (12 k-points, 11 steps) on 16 vCPUs, summing to 2.2 min.", "r²SCAN+rVV10 single point with band energies, 2 runs (74 atoms, 12 k-points): 72 s (bands at 49 k-points) and 96 s (bands at 69 k-points) on 16 vCPUs (Intel Xeon).", "r²SCAN+rVV10+SOC single point with band energies, 2 runs (74 atoms, 12 k-points): 25 s (bands at 13 k-points) and 71 s (with a search for the band edges over many further k-points) on 16 vCPUs.", "Together these used 2.1 vCPU-hours."]}}